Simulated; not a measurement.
{"formula": "ZrVB3", "space_group": "Cmcm", "property": "Bader charges", "method": {"name": "r²SCAN, with Bader's analysis of the density", "program": "our DFT code", "known_error": "In our tests on over 100 crystals, our DFT code's and VASP's mean charges of an element differed by 0.01 e in the median, and by about 0.3 e at most, in perchlorates, where our DFT code's match a calculation with all the electrons."}, "notes": ["Sites are numbered by element in the order of the structure's list, and are given only where an element's atoms differ by 0.05 e or more.", "A Bader charge is not an oxidation state: in a salt it's usually smaller, and in an alloy it also counts how the atoms share the space.", "Our own script averages the atoms' charges, and gives any maximum of the density on a bond between two like atoms of a non-metal or metalloid to those atoms.", "Electrons between the atoms, as in an electride, count as an atom's unless the density has a maximum there."], "values": {"mean_charges_e": {"Zr": 1.67, "V": 1.1, "B": -0.92}, "charges_of_unlike_sites_e": {"B1": -0.89, "B2": -0.85, "B3": -1.03}, "mean_basin_volumes_Å3": {"Zr": 11.1, "V": 9.9, "B": 9.4}}, "structure": {"cell": {"a": 3.337, "b": 19.032, "c": 3.102}, "sites": [["Zr", "4c", 0, 0.0737, 0.25], ["V", "4c", 0, 0.793, 0.25], ["B", "4c", 0, 0.3766, 0.25], ["B", "4c", 0, 0.476, 0.25], ["B", "4c", 0, 0.6731, 0.25]], "relaxed_in": "r²SCAN", "starting_structure": "a calculated one from the Alexandria database"}, "ground_state": {"method": "r²SCAN", "program": "our DFT code", "energy_above_hull_meV_per_atom": 119, "magnetic_order": "none"}, "run_times": {"this_property": ["Our DFT code, r²SCAN single point with Bader charges (10 atoms, 900 k-points): 53 s on 4 vCPUs (Intel Xeon)."]}}